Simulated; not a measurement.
{"material": "C2/c Nb₂O₅(100) on P6₃mc MoN(11-20)", "what": "A dielectric film's permittivity, and the inverse capacitance of its ideal interface, calculated in r²SCAN+rVV10", "check_against_measurements": "The interface capacitance from this method failed its check against measurements, so it is only an ideal, abrupt interface's and shouldn't be taken for a real device's. On six measured capacitors it did worse than guessing, being about 60 m²/F too low for two of amorphous Al₂O₃, for which sapphire stood in, and from 7 too low to 9 too high for the others. The permittivities were far better than guessing, but also missed the bars that were set beforehand: the static one through a few crystals with soft modes, and the electronic one narrowly.", "cell": {"method": "Both lattices are from r²SCAN+rVV10 in VASP, and the electrode is strained to fit the film. This is the pair's smallest fit, whose faces needn't be those that would grow. The learned potential PET-MAD, with D3's dispersion, relaxed 48 placings and chose the endings and how the two lie. r²SCAN+rVV10 in our DFT code then relaxed the stack to 0.01 eV/Å, within any symmetry that it nearly had, and with the electrode's last 3 Å held where that potential left it. The DFT runs have no spin. It wasn't searched for unstable modes, and nothing tests whether the two would react.", "film": {"bulk_lattice_lengths_A": [12.77, 4.868, 5.545], "atoms": 112, "thickness_between_outer_atoms_A": 23.5, "plane_at_the_interface_before_relaxing": "4 O"}, "electrode": {"bulk_lattice_lengths_A": [5.733, 5.733, 5.637], "atoms": 64, "thickness_between_outer_atoms_A": 10.3, "plane_at_the_interface_before_relaxing": "4 Mo and 4 N", "strain_in_the_plane": "−1.6% and −2.0%"}, "shortest_distance_across": "2.02 Å, from the electrode's Mo to the film's O"}, "definitions": "The permittivity is along the film's normal. For a film of thickness t, 1/C per area is t/(ε ε₀) plus this one interface's inverse capacitance, and a capacitor's other interface adds its own. t counts from where the film would begin if all its atoms had the density of its middle, and each Å by which that plane is moved into the film adds 11.29/ε m²/F. A negative value only means that the film acts thinner than t. The added oxide thickness is the same quantity in Å of SiO₂. The electrode's imperfect screening is included. A small part of that, the Fermi level's rise within its bands, was worked out from its levels outside the program. Here t counts from 0.91 Å above the electrode's highest atom. Our DFT code's own output counts t from the input's dielectric_boundary, midway between the two sides, and lacks that small part, so it prints another value.", "with_relaxed_ions": {"method": "r²SCAN+rVV10, on 5×3 k-points with 0.15 eV of Gaussian smearing. A charged sheet over the film draws in 3×10¹² holes per cm², and the values come from a straight line through the potential's change in the film. The ions relax in its field, at 0 K, with the film free along its normal and in shear but clamped in its plane. Constant forces cancel those that the first relaxation left. Electrons were tried first, with frozen ions, and gave no value.", "program": "Our DFT code (PAW, 500 eV)", "known_error": "The permittivity was a median of 4% from measurements at room temperature, on 39 crystals, but four of the five measured above 30 came out 18 to 110% too high. The inverse capacitance failed its check, and in trials on about 40 stacks a thicker film, a tighter relaxation or an electrode's finer k-mesh moved it by up to 0.8 m²/F, but for one that then fell into another structure.", "warnings": ["Some of these results are doubtful; see the notes after them."], "errors_from_the_lines_bend_and_any_leak_alone": {"permittivity": 4.0, "inverse_capacitance_m2_per_F": 0.4}, "static_permittivity": 39.5, "inverse_interface_capacitance_m2_per_F": -1.0, "added_oxide_thickness_A": -0.3, "notes_on_the_results": {"warnings": ["The gate stack's results may be inaccurate because the permittivity varies by 10.3% near the middle of the film. Use a thicker film of one material.", "So high a permittivity rests on a soft mode, and is very sensitive to the lattice and the temperature."]}}, "with_frozen_ions": {"method": "r²SCAN+rVV10, on 5×3 k-points with 0.15 eV of Gaussian smearing. A charged sheet over the film draws in 3×10¹² holes per cm², and the values come from a straight line through the potential's change in the film. The ions are frozen. Electrons were tried first, with frozen ions, and gave no value.", "program": "Our DFT code (PAW, 500 eV)", "known_error": "The permittivity was 5% too high on average, against 36 measured crystals. This inverse capacitance wasn't compared with measurements. A k-mesh twice as fine moved it by up to 0.3 m²/F on ten electrodes. VASP repeated it within 0.5 on five of the six stacks that had a value in both codes.", "errors_from_the_lines_bend_and_any_leak_alone": {"permittivity": 0.04, "inverse_capacitance_m2_per_F": 0.2}, "electronic_permittivity": 5.81, "inverse_interface_capacitance_m2_per_F": -2.7, "added_oxide_thickness_A": -0.9}, "bulk_crystal": {"method": "The dielectric response of the film's bulk crystal in r²SCAN+rVV10, along the film's normal, at 0 K and in a fixed cell", "program": "our DFT code", "known_error": "Against measurements, the electronic value was 5% too high on average (41 crystals). The static one was a median of 5% off (43), but up to 60% too high where a mode is soft, and over three times too high in rutile.", "pressure_at_this_lattice_GPa": 0.1, "static_permittivity": 39.3, "electronic_permittivity": 5.78}, "structure": {"about": "As relaxed above. The first 112 atoms are the film's.", "cell_in_the_plane_A": [[0.0, 5.545], [-9.736, 0.0]], "symbols": "O O Nb Nb O O O O O O Nb Nb O O O O Nb Nb O O O O O O Nb Nb O O O O Nb Nb O O O O O O Nb Nb O O O O Nb Nb O O O O O O Nb Nb O O O O Nb Nb O O O O O O Nb Nb O O O O Nb Nb O O O O O O Nb Nb O O O O Nb Nb O O O O O O Nb Nb O O O O Nb Nb O O O O O O Nb Nb O O Mo Mo N N N N Mo Mo Mo Mo Mo Mo N N N N Mo Mo N N N N Mo Mo Mo Mo Mo Mo N N N N Mo Mo N N N N Mo Mo Mo Mo Mo Mo N N N N Mo Mo N N N N Mo Mo Mo Mo Mo Mo N N N N", "positions_A": "-2.23 3.22 41.39; -2.57 0.45 41.39; -1.32 1.59 40.59; -3.48 4.36 40.59; -0.08 0.18 40.57; -4.72 2.95 40.57; -2.90 4.48 38.80; -1.90 1.71 38.80; -4.56 0.84 37.46; -0.24 3.61 37.46; -3.58 4.92 37.07; -1.22 2.15 37.07; -2.75 3.04 36.26; -2.05 0.27 36.26; -4.49 4.76 35.17; -0.32 1.98 35.17; -3.66 2.88 34.35; -1.14 0.10 34.35; -2.68 1.42 33.96; -2.12 4.19 33.96; -0.45 0.57 32.63; -4.35 3.34 32.63; -2.12 2.50 31.29; -2.68 5.27 31.29; -1.14 1.04 30.91; -3.66 3.81 30.91; -0.32 4.70 30.09; -4.48 1.93 30.09; -2.05 0.87 29.00; -2.75 3.64 29.00; -1.22 4.53 28.18; -3.57 1.76 28.18; -0.24 3.07 27.80; -4.56 0.30 27.80; -2.89 2.22 26.45; -1.91 5.00 26.46; -4.55 4.16 25.13; -0.24 1.39 25.13; -3.59 2.69 24.73; -1.19 -0.08 24.75; -2.74 0.81 23.92; -2.05 3.58 23.92; -4.47 2.53 22.82; -0.31 -0.24 22.84; -3.64 0.64 22.06; -1.14 3.41 22.05; -2.68 4.72 21.62; -2.10 1.95 21.62; -0.47 3.87 20.30; -4.30 1.13 20.31; -2.02 0.31 18.80; -2.72 3.07 18.76; -1.17 4.21 18.58; -3.58 1.42 18.61; -0.32 2.38 17.88; -4.40 5.16 17.95; -7.10 3.22 41.39; -7.44 0.45 41.39; -6.19 1.59 40.59; -8.35 4.36 40.59; -4.95 0.18 40.57; -9.59 2.95 40.57; -7.77 4.48 38.80; -6.77 1.71 38.80; -9.43 0.84 37.47; -5.11 3.61 37.46; -8.45 4.92 37.07; -6.09 2.15 37.07; -7.62 3.04 36.26; -6.92 0.27 36.26; -9.35 4.76 35.17; -5.18 1.98 35.17; -8.53 2.88 34.35; -6.01 0.10 34.35; -7.55 1.41 33.96; -6.99 4.19 33.96; -5.32 0.57 32.63; -9.22 3.34 32.63; -6.99 2.50 31.29; -7.54 5.27 31.29; -6.01 1.04 30.91; -8.53 3.81 30.91; -5.18 4.70 30.09; -9.35 1.93 30.09; -6.92 0.87 29.00; -7.62 3.64 29.00; -6.09 4.53 28.19; -8.44 1.76 28.19; -5.11 3.07 27.80; -9.42 0.30 27.80; -7.75 2.23 26.47; -6.78 5.00 26.47; -9.42 4.16 25.13; -5.11 1.37 25.11; -8.41 2.70 24.74; -6.10 -0.09 24.74; -7.62 0.81 23.93; -6.91 3.59 23.94; -9.34 2.53 22.84; -5.18 -0.26 22.82; -8.50 0.65 22.03; -5.98 3.43 21.95; -7.54 4.72 21.64; -6.99 1.95 21.63; -5.38 3.84 20.24; -9.19 1.08 20.29; -6.92 0.27 18.77; -7.59 3.03 18.86; -6.07 4.19 18.39; -8.43 1.43 18.58; -5.20 2.32 17.85; -9.29 5.12 17.87; -7.22 0.14 6.19; -2.36 2.89 6.20; -0.82 1.47 6.00; -8.71 4.32 6.02; -5.68 1.55 6.00; -3.84 4.24 6.02; -2.29 0.11 6.25; -7.17 2.92 6.25; -4.77 0.13 7.15; -4.79 2.90 7.51; -9.63 2.89 7.15; -9.65 0.12 7.50; -1.52 4.22 7.50; -8.03 1.51 7.48; -6.39 4.35 7.50; -3.16 1.50 7.48; -2.27 0.14 8.88; -7.14 2.88 8.87; -5.55 1.42 8.86; -4.00 4.39 8.89; -0.68 1.60 8.86; -8.87 4.18 8.88; -7.24 0.11 9.02; -2.37 2.91 9.01; -9.63 0.13 10.20; 0.04 2.90 10.40; -4.74 2.88 10.20; -4.89 0.11 10.41; -6.45 4.19 10.42; -3.14 1.42 10.40; -1.57 4.34 10.42; -8.00 1.56 10.40; -7.14 0.13 11.82; -2.36 2.89 11.83; -0.72 1.44 11.75; -8.86 4.36 11.77; -5.57 1.61 11.77; -4.00 4.25 11.76; -2.36 0.12 12.00; -7.28 2.90 12.00; -4.81 0.12 13.13; -4.78 2.90 13.25; -9.63 2.88 13.13; -0.03 0.11 13.25; -1.58 4.20 13.35; -8.05 1.42 13.33; -6.43 4.32 13.35; -3.16 1.52 13.35; -2.32 0.12 14.78; -7.27 2.89 14.77; -5.60 1.50 14.67; -4.02 4.35 14.70; -0.72 1.57 14.68; -8.89 4.31 14.67; -7.20 0.12 14.90; -2.40 2.90 14.88; -9.74 0.09 15.95; 0.13 2.86 15.97; -4.71 2.86 15.94; -4.92 0.07 16.03; -6.50 4.19 16.31; -3.23 1.45 16.24; -1.53 4.26 16.27; -8.09 1.49 16.29"}, "run_times": ["structure search with the learned potential PET-MAD and D3 (176 atoms): 593 s on 16 vCPUs (AMD EPYC).", "r²SCAN+rVV10 relaxation of the stack in our DFT code (176 atoms): 918 s on 32 vCPUs (AMD EPYC).", "r²SCAN+rVV10 gating of the stack with frozen ions in our DFT code, 2 runs (176 atoms): 533 to 640 s each on 32 vCPUs (AMD EPYC).", "r²SCAN+rVV10 gating of the stack with relaxed ions in our DFT code (176 atoms): 5,926 s on 60 vCPUs (Intel Xeon).", "r²SCAN+rVV10 dielectric response of the bulk crystal in our DFT code (14 atoms): 146 s on 16 vCPUs (AMD EPYC)."]}